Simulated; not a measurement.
{"formula": "Ag6Al", "space_group": "I4/mmm", "property": "optical response and colour of a metal", "method": {"name": "r²SCAN", "program": "dft", "known_error": "In our tests on 21 metals, its reflectance near 633 nm missed the measured one by 4 percentage points in the median, but by 19 to 28 in copper, TiN and AuAl₂, and in an earlier test by 38 in VN."}, "notes": ["The spectrum is that of independent particles, without local fields or spin–orbit coupling. The free electrons' damping isn't calculated, but taken as 0.1 eV. The transitions between bands are smeared by 0.1 eV, and their lifetimes, which would smooth peaks and dips, are left out.", "A reflectance is a flat surface's at normal incidence, and the colour is that of its mirror reflection in daylight. They and ε are means over polarisations. The film is free-standing and has that mean ε, and the sunlight is AM1.5G. The sphere is far smaller than the wavelength, and a value for a range is a mean over photon energy. The dip is the lowest clear local minimum from 390 to 750 nm, and its place is only rough.", "r²SCAN puts the filled d bands of Ag too high, so any transitions from them begin too low, in a true metal by some tenths of an eV.", "The lowest plasmon is taken as the first energy at which ε₁ rises through zero with an ε₂ under 2, or under 5 if that zero is sharp."], "structure": {"cell": {"a": 2.929, "c": 27.681}, "sites": [["Ag", "4e", 0, 0, 0.1406], ["Ag", "4e", 0, 0, 0.2866], ["Ag", "4e", 0, 0, 0.4343], ["Al", "2a", 0, 0, 0]], "relaxed_in": "r²SCAN", "starting_structure": "a calculated one from the Alexandria database"}, "values": {"unscreened_plasma_energy_of_free_electrons_eV": 7.37, "least_unscreened_plasma_energy_over_polarisations_eV": 7.19, "polarisation_of_plasmon_and_onset": "none, as they are those of the mean ε", "lowest_plasmon_eV": null, "interband_onset_eV": null, "reflectance_percent": {"450 nm": 70, "550 nm": 72, "633 nm": 74, "650 nm": 81}, "permittivity_at_633_nm": {"ε1": -11, "ε2": 7.3}, "dip_in_reflectance": {"wavelength_nm": 610, "reflectance_percent": 68}, "interband_ε2": {"0.5 eV": 107, "0.75 eV": 57, "1 eV": 29, "1.25 eV": 13, "1.5 eV": 7.2, "2 eV": 8.1, "3 eV": 4.3, "5 eV": 3.5}, "plasmonic_quality_−ε1/ε2_at_633_nm": 1.5, "colour_CIELAB": {"L*": 88, "a*": -1, "b*": 1, "C*": 2}, "sunlight_absorbed_by_an_opaque_piece_percent": 18, "daylight_through_a_10_nm_film_percent": 34, "width_of_hyperbolic_range_eV": 0.0, "absorption_of_a_small_sphere_in_water_um2_per_um3": {"400 to 700 nm": 21, "700 to 1350 nm": 1.3}, "mean_interband_ε2_from_800_to_2500_nm": 36}, "ground_state": {"method": "r²SCAN", "program": "dft", "energy_above_hull_meV_per_atom": 32, "magnetic_order": "none"}, "notes_on_the_results": {"notes": ["The free electrons' plasma energy is 7.37 eV (7.5 across c and 7.2 along c). The mean ε₁ first rises through zero at 7.58 eV, but with an ε₂ of 2.1 that is too damped to count as a plasmon. With such a loss a zero counts only if its width is under a fifth of its energy, and this one's width is more than that energy. The mean ε has no plasmon up to 22 eV.", "Up to 8 eV, the mean ε₂ of the transitions between bands has local peaks of 11 at 2.2 eV and 4.7 at 4.3 eV. It is already over 1 at 0.3 eV, the lowest energy that is looked at, so no onset is given.", "At 633 nm, depending on the polarisation, it reflects 76% across c and 70% along c, a contrast of 6 points.", "Between 0.5 and 5 eV, a small sphere of it in water absorbs with its most prominent peak at 2.00 eV, where its cross-section for each volume is 16 μm² per μm³ and ε is −8.6 + 9.3i for the polarisation that absorbs most. By 5 eV that cross-section has risen further, to 114. The sphere's plasmon needs ε₁ near −3.5 and a small ε₂.", "From 7.53 eV to 7.66 eV, ε₁ is negative for one polarisation and positive for another. But to count as hyperbolic it has to be larger in size than ε₂ in both, and no such range is 0.05 eV wide. Within that stretch it comes nearest at 7.61 eV, where ε is 0.04 + 2.1i across c and −0.04 + 2.1i along c."]}, "run_times": {"this_property": ["r²SCAN single point with independent-particle optics (7 atoms, 484 k-points, 242-point k-mesh for the optics, 97 bands, k·p interpolation between the k-points): 44 s on 4 vCPUs (AMD EPYC)."]}}